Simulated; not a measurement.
{"formula": "Ti5NbC3", "space_group": "C2/m", "property": "orbital make-up of the electronic states", "method": {"name": "r²SCAN, with Löwdin's projections of the states", "program": "our DFT code", "known_error": "In our tests on 61 crystals, our DFT code and VASP agreed within 0.05 eV on a centre and 1 point on a share nine times in ten, but another choice of orbitals often changes a share by 10 to 60% of itself, and typically moves a centre by 0.1 eV, or by 0.3 for an early metal's d and 0.7 for a metal's p."}, "notes": ["Our DFT code projects the states on free atoms' orbitals, made orthogonal by Löwdin's method, and our own script averages over energy, so counts and shares are approximate.", "A shell's centre is the mean energy of the middle 80% of its filled states, over all its element's atoms, and its marks are the means around their 10% and 90% points. Its count includes its share of the bonds, so a formally empty shell has one too.", "Energies are from the Fermi level, and states are counted down to −17 eV. A shell may have gaps between its marks, so its centre is a mean and needn't be a level. Weight in a distant band can pull a mark far out, and the centre too.", "Densities of states are of both spins, and are converged to about 5%, except beside narrow peaks and in dips. Those at the Fermi level are averaged over about 0.1 eV, so beside a steep edge they take in its tail.", "The rest of the states lies in shells that aren't named, such as most elements' outer s, or in no orbital, as between the atoms. Most metals' empty p shells aren't projected on, so their neighbours' counts and shares take in part of that weight."], "values": {"filled_shells": {"Ti 3d": {"electrons_per_atom": 2.8, "centre_eV": -1.87, "lower_mark_eV": -5.8, "upper_mark_eV": -0.3}, "Nb 4d": {"electrons_per_atom": 4.2, "centre_eV": -2.39, "lower_mark_eV": null, "upper_mark_eV": -0.6}, "C 2p": {"electrons_per_atom": 3.4, "centre_eV": -3.48, "lower_mark_eV": -4.8, "upper_mark_eV": -2.1}}, "states_at_the_fermi_level_per_eV_per_atom": 0.56, "mean_states_per_eV_per_atom_in_ranges_from_the_fermi_level": {"−1.5 to 0 eV": 0.85, "−0.3 to 0 eV": 0.61, "0 to 0.3 eV": 0.5, "0 to 1.5 eV": 0.58}, "shares_at_the_fermi_level_percent": {"Ti 3d": 79, "Nb 4d": 11, "C 2p": 3, "the rest": 6}, "states_at_the_fermi_level_per_eV_per_atom_of_its_element": {"Ti 3d": 0.8, "Nb 4d": 0.55, "C 2p": 0.056}}, "structure": {"cell": {"a": 9.531, "b": 7.106, "c": 7.824, "beta": 115.09}, "sites": [["Ti", "4g", 0, 0.2995, 0], ["Ti", "4i", 0.2334, 0, 0.0295], ["Ti", "4i", 0.4316, 0, 0.6338], ["Ti", "8j", 0.1684, 0.2018, 0.6699], ["Nb", "4i", 0.0995, 0, 0.3012], ["C", "2a", 0, 0, 0], ["C", "2c", 0, 0, 0.5], ["C", "4i", 0.3341, 0, 0.8346], ["C", "4i", 0.3377, 0, 0.3319]], "relaxed_in": "r²SCAN", "starting_structure": "a calculated one from the Alexandria database"}, "ground_state": {"method": "r²SCAN", "program": "our DFT code", "energy_above_hull_meV_per_atom": 42, "magnetic_order": "none"}, "notes_on_the_results": {"notes": ["Part of Nb 4d lies far down, among the s bands, which pull its lower mark down to −6.7 eV, so that isn't given as a value.", "Within 1.5 eV of the Fermi level the density of states, per eV and atom and averaged over about 0.1 eV, is highest (1.29) at −0.90 eV. It stays above half of that from −1.43 to −0.23 eV. Within 1.5 eV of the Fermi level it is lowest (0.42) at +0.55 eV."]}, "run_times": {"this_property": ["Our DFT code, r²SCAN single point with density of states (18 atoms, 245 k-points, 1,440-point k-mesh for the density of states): 74 s on 16 vCPUs (AMD EPYC)."]}}